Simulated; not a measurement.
{"series": "Interstitials at interface 1, in a stack of monoclinic HfO₂(010) between Mo(110) electrodes, by the element", "what_changes": "the element", "about": "These values are gathered from the members' own records, and the series may have further members that aren't given here. A pair of members is compared in the methods that have both. The methods disagree on it if two put it in opposite orders, each by more than any stated margin, and it's otherwise too close to tell if one is within that margin. Signs are counted likewise. A percentage is null where the mean size is within the margin. Agreement between methods doesn't show that they're right.", "quantities": [{"quantity": "the formation energy at the electrode's Fermi level, with atoms from their elements, in eV", "methods_and_checks": ["Plane-wave PAW DFT, with waves that fade out about a cutoff of 510 eV and end at 561, a shifted 2×2×1 k-mesh and 0.2 eV of Gaussian smearing, extrapolated to none. The meta-GGA r²SCAN relaxed all the atoms, and so did the screened hybrid HSE06 for a defect that was put over 3.5 Å into the oxide. The other values, with the meta-GGA LAK's and the GGA PBEsol's, are single points on r²SCAN's structures. Each functional's last run had a search for lower electronic states, and a free spin unless a note says otherwise. A hybrid gives the oxide the widest gap of these, and is the least suited to the metal. Against 10 measured barriers for electrons, in stacks with stoichiometric interfaces, HSE06 was 1.34 eV off on average (42% of their size), mostly too low. That failed our check, as it did no better between like cases than predicting no change. Against 8 measured barriers for electrons, in stacks with oxidised interfaces, HSE06 was 0.80 eV off on average (25% of their size), mostly too low. That failed our check, as it did no better between like cases than predicting no change. A defect's shift of the barrier had the measured sign in 9 of 9 cases in HSE06, as a median over sites, though 7 of those medians were under 0.1 eV. No formation energy or size of a shift was checked. The cell is neutral, so any charge on the defect comes from the electrodes, whose Fermi level sets it. Every value is for this cell's 9.4 × 10¹³ defects per cm², with no correction to a lone defect. Inside the oxide that density favours smaller charges, lowers a positive defect's levels and raises a negative one's. No value has vibrations or temperature."], "members": [{"member": "H, 1.2 Å from the electrode's outer plane at interface 1", "HSE06": -0.73, "LAK": -0.56, "r²SCAN": -0.65, "PBEsol": -0.76}, {"member": "N, 1.4 Å from the electrode's outer plane at interface 1", "HSE06": -2.65, "LAK": -2.62, "r²SCAN": -2.83, "PBEsol": -2.85}, {"member": "O, 1.5 Å from the electrode's outer plane at interface 1", "HSE06": -4.41, "LAK": -4.64, "r²SCAN": -4.68, "PBEsol": -4.49}], "agreement": {"margin": 0.05, "all methods": {"on_each_member's_sign": {"agree": 3, "disagree": 0}, "on_each_pair's_order": {"agree": 3, "disagree": 0}}, "LAK against HSE06": {"on_each_member's_sign": {"agree": 3, "disagree": 0}, "on_each_pair's_order": {"agree": 3, "disagree": 0}, "mean_difference": -0.01, "mean_absolute_difference_as_percent_of_the_mean_size": 5.5, "mean_absolute_difference_in_changes_between_members_as_percent_of_their_mean_size": 10.9}, "r²SCAN against HSE06": {"on_each_member's_sign": {"agree": 3, "disagree": 0}, "on_each_pair's_order": {"agree": 3, "disagree": 0}, "mean_difference": -0.123, "mean_absolute_difference_as_percent_of_the_mean_size": 6.8, "mean_absolute_difference_in_changes_between_members_as_percent_of_their_mean_size": 9.5}, "PBEsol against HSE06": {"on_each_member's_sign": {"agree": 3, "disagree": 0}, "on_each_pair's_order": {"agree": 3, "disagree": 0}, "mean_difference": -0.103, "mean_absolute_difference_as_percent_of_the_mean_size": 4.0, "mean_absolute_difference_in_changes_between_members_as_percent_of_their_mean_size": 4.6}}}, {"quantity": "the shift of the electron barrier at the nearer interface, in eV", "methods_and_checks": ["Plane-wave PAW DFT, with waves that fade out about a cutoff of 510 eV and end at 561, a shifted 2×2×1 k-mesh and 0.2 eV of Gaussian smearing, extrapolated to none. The meta-GGA r²SCAN relaxed all the atoms, and so did the screened hybrid HSE06 for a defect that was put over 3.5 Å into the oxide. The other values, with the meta-GGA LAK's and the GGA PBEsol's, are single points on r²SCAN's structures. Each functional's last run had a search for lower electronic states, and a free spin unless a note says otherwise. A hybrid gives the oxide the widest gap of these, and is the least suited to the metal. Against 10 measured barriers for electrons, in stacks with stoichiometric interfaces, HSE06 was 1.34 eV off on average (42% of their size), mostly too low. That failed our check, as it did no better between like cases than predicting no change. Against 8 measured barriers for electrons, in stacks with oxidised interfaces, HSE06 was 0.80 eV off on average (25% of their size), mostly too low. That failed our check, as it did no better between like cases than predicting no change. A defect's shift of the barrier had the measured sign in 9 of 9 cases in HSE06, as a median over sites, though 7 of those medians were under 0.1 eV. No formation energy or size of a shift was checked. The cell is neutral, so any charge on the defect comes from the electrodes, whose Fermi level sets it. Every value is for this cell's 9.4 × 10¹³ defects per cm², with no correction to a lone defect. Inside the oxide that density favours smaller charges, lowers a positive defect's levels and raises a negative one's. No value has vibrations or temperature."], "members": [{"member": "H, 1.2 Å from the electrode's outer plane at interface 1", "HSE06": 0.0, "LAK": 0.0, "r²SCAN": 0.0, "PBEsol": 0.0}, {"member": "N, 1.4 Å from the electrode's outer plane at interface 1", "HSE06": 0.1, "LAK": 0.08, "r²SCAN": 0.08, "PBEsol": 0.08}, {"member": "O, 1.5 Å from the electrode's outer plane at interface 1", "HSE06": 0.06, "LAK": 0.05, "r²SCAN": 0.05, "PBEsol": 0.04}], "agreement": {"margin": 0.02, "all methods": {"on_each_member's_sign": {"agree": 2, "disagree": 0, "too_close_to_tell": 1}, "on_each_pair's_order": {"agree": 3, "disagree": 0}}, "LAK against HSE06": {"on_each_member's_sign": {"agree": 2, "disagree": 0, "too_close_to_tell": 1}, "on_each_pair's_order": {"agree": 3, "disagree": 0}, "mean_difference": -0.01, "mean_absolute_difference_as_percent_of_the_mean_size": 18.8, "mean_absolute_difference_in_changes_between_members_as_percent_of_their_mean_size": 20.0}, "r²SCAN against HSE06": {"on_each_member's_sign": {"agree": 2, "disagree": 0, "too_close_to_tell": 1}, "on_each_pair's_order": {"agree": 3, "disagree": 0}, "mean_difference": -0.01, "mean_absolute_difference_as_percent_of_the_mean_size": 18.8, "mean_absolute_difference_in_changes_between_members_as_percent_of_their_mean_size": 20.0}, "PBEsol against HSE06": {"on_each_member's_sign": {"agree": 2, "disagree": 0, "too_close_to_tell": 1}, "on_each_pair's_order": {"agree": 3, "disagree": 0}, "mean_difference": -0.0133, "mean_absolute_difference_as_percent_of_the_mean_size": 25.0, "mean_absolute_difference_in_changes_between_members_as_percent_of_their_mean_size": 20.0}}}]}